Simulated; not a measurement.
{"formula": "ScFe3Ge2", "space_group": "P6/mmm", "property": "plasma frequency and Fermi velocity", "method": {"name": "r²SCAN", "program": "The DFT code and BoltzTraP2 26.3.1", "known_error": "In our tests on 28 metals, its plasma frequencies missed the measured ones by 13% in the median and were mostly too high, most of all in the magnets Fe and FeSn, at 1.7 and 2.6 times the measured."}, "notes": ["BoltzTraP2 interpolated the bands from 1524 irreducible k-points. The sums over the Fermi surface are at 300 K, without spin–orbit coupling. The plasma frequency is Drude's, unscreened. All electrons are taken to have one mean free path λ, which isn't calculated. Correlations that make electrons heavier are left out.", "These are the figures of the magnetic order that is given, and can change much with that order.", "The remaining notes are on the crystal's structure and ground state.", "r²SCAN puts the magnetic metals Cr, Fe and Co too low in energy beside many of their compounds, so one that has been made can seem unstable, most of all where that element is among its competing phases.", "r²SCAN can give a metal moments that are too large, or that the real one lacks, and can choose the wrong order."], "values": {"plasma_frequency_eV": 1.62, "rms_fermi_velocity_1e5_m_per_s": 2.74, "resistivity_times_mean_free_path_1e-16_ohm_m2": 55.8, "lowest_plasma_frequency_eV": 1.43, "highest_plasma_frequency_eV": 1.93, "resistivity_times_mean_free_path_along_best_axis_1e-16_ohm_m2": 48.1, "resistivity_times_mean_free_path_along_worst_axis_1e-16_ohm_m2": 60.7}, "structure": {"cell": {"a": 5.067, "c": 3.922}, "sites": [["Sc", "1a", 0, 0, 0], ["Fe", "3g", 0.5, 0, 0.5], ["Ge", "2c", "1/3", "2/3", 0]], "relaxed_in": "r²SCAN", "starting_structure": "a calculated one from the Alexandria database"}, "ground_state": {"method": "r²SCAN", "program": "dft", "energy_above_hull_meV_per_atom": 80, "magnetic_order": "antiferromagnetic"}, "notes_on_the_results": {"notes": ["The plasma frequency is 1.43 eV in the ab plane and 1.93 along c, with a root mean square of 1.62. On their own k-mesh, these sums have 0.19 states per eV and atom at the Fermi level.", "The resistivity times λ is 60.7 × 10⁻¹⁶ Ω m² in the ab plane and 48.1 along c, with a harmonic mean of 55.8.", "The remaining notes are on the crystal's structure and ground state.", "Another structure of this formula, one from Alexandria in space group P6_3/mmc, lies 37 meV per atom below the crystal."]}, "run_times": {"this_property": ["r²SCAN single point with band energies, 11 runs (12 atoms, 700 k-points, spin-polarised): from 24 s (bands at 48 k-points) to 74 s (bands at 320 k-points) on 16 vCPUs (Intel Xeon), summing to 8.9 min.", "BoltzTraP2, band interpolation and Boltzmann transport, 5 runs (12 atoms, 12 bands): from 3 s (48 irreducible k-points) to 21 s (1,524 irreducible k-points) on 4 vCPUs (AMD EPYC), summing to 39 s.", "Together these used 2.4 vCPU-hours."]}}